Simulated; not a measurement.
{"formula": "LuOI", "space_group": "P4/nmm", "property": "electric field gradients and quadrupole couplings", "method": {"name": "r²SCAN+rVV10", "program": "dft", "known_error": "In our tests on 74 crystals, 83 quadrupole couplings of various elements lay typically 10% from the measured ones, and within 25% four times in five, though small ones can be far off."}, "notes": ["The gradients are for atoms at rest. Vzz is the tensor's principal value of largest size. A coupling is the size of eQVzz/h, for the isotope's tabulated quadrupole moment Q (Stone, IAEA, INDC(NDS)-0833, 2021).", "Spin–orbit coupling is left out, which can move the gradients at and beside Lu and I. In our tests it moved some heavy elements' by next to nothing, and Bi's in Bi₂Se₃ by over half.", "The remaining notes are on the crystal's structure and ground state.", "The gap in r²SCAN+rVV10 is typically 20 to 30% too narrow, by our tests.", "With spin–orbit coupling a gap in r²SCAN+rVV10 is usually too narrow, so it needn't be nearer the real one than the gap without."], "structure": {"origin_choice": 2, "cell": {"a": 3.842, "c": 9.159}, "sites": [["Lu", "2c", 0.25, 0.25, 0.116], ["O", "2a", 0.75, 0.25, 0], ["I", "2c", 0.25, 0.25, 0.6788]], "relaxed_in": "r²SCAN+rVV10", "starting_structure": "a measured one from the Crystallography Open Database"}, "values": {"sites": {"Lu": {"Vzz_1e21_V_per_m2": 21.0, "asymmetry": 0.0, "isotope": "175Lu", "quadrupole_coupling_size_MHz": 1773, "highest_NQR_line_MHz": 380}, "O": {"Vzz_1e21_V_per_m2": 0.57, "asymmetry": 0.0, "isotope": "17O", "quadrupole_coupling_size_MHz": 0.351, "highest_NQR_line_MHz": 0.105}, "I": {"Vzz_1e21_V_per_m2": -5.63, "asymmetry": 0.0, "Vzz_axis": "along c", "isotope": "127I", "quadrupole_coupling_size_MHz": 93.7, "highest_NQR_line_MHz": 28.1}}}, "ground_state": {"method": "r²SCAN+rVV10", "program": "dft", "energy_above_hull_meV_per_atom": 0, "magnetic_order": "none"}, "notes_on_the_results": {"notes": ["By Löwdin's projections, I's p orbital along the axis of Vzz holds 1.80 electrons, and the two across it 1.76 each on average. These counts move charge from anions to cations, so they compare only between sites with like neighbours, and to about 0.03 electron. In our tests an imbalance of under 0.2 electron followed the gradient poorly."]}, "run_times": {"this_property": ["r²SCAN+rVV10 single point with electric field gradients (6 atoms, 294 k-points): 13 s on 4 vCPUs (AMD EPYC).", "r²SCAN+rVV10 single point (6 atoms, 294 k-points): 11 s on 4 vCPUs (AMD EPYC).", "Together these used 96 vCPU-seconds."]}}